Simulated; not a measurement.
{"formula": "Sn3F8", "space_group": "P2_1/c", "property": "point defect", "of": {"defect": "O on F's site", "site": ["F", "4e", 0.3052, 0.0408, 0.1441]}, "method": {"name": "r²SCAN+rVV10 supercell at one k-point, searched from several starting structures in PBEsol, relaxed in VASP, given its energies by single points in our DFT code, corrected for its size, and set against HSE06's band edges", "program": "VASP 6.6.1 for the supercells' structures, with our DFT code for their energies, our DFT code for the band edges and the permittivity, and pydefect 0.10.1 for the correction", "known_error": "Twenty-four acceptors' levels were 0.26 eV from measured ones on average, and mostly too deep, and localised holes were up to 0.8 eV too deep; formation energies were 0.5 eV off for Schottky and Frenkel pairs, nearly all in halides, and a like calculation of neutral oxygen vacancies was 0.8 eV off. All those tests but the oxygen vacancies' had VASP's energies for the supercells, and not our DFT code's. The cells weren't relaxed again in our DFT code, which would usually change the energies only slightly. A capture's relaxation and emission peak are more sensitive to that."}, "notes": ["Charges from +1 to −1 were calculated, in a supercell of 88 atoms whose images lie 10.6 Å apart. There, at one mean-value k-point, away from Γ, VASP relaxed twelve defect structures with PBEsol, and then, with r²SCAN+rVV10, the best at each charge that the defect held. A relaxation stops, often at its first step in the second functional, once it is predicted to gain under 4 meV more in the first or 8 meV in the second, and that gain is counted. One that runs out of steps may have up to 50 meV left. The size correction (after Kumagai and Oba) uses a static permittivity of 7 to 25 by axis. Of three sites it is on the one that is lowest at a charge of −1, by 0.12 and 0.22 eV in PBEsol. Its other charges were started only there, and on another site its levels may differ. Of the four sites that F has, only three were calculated.", "The remaining notes are on the crystal's structure and ground state.", "The gap of a halide in r²SCAN+rVV10 is typically 25 to 35% too narrow, by our tests."], "caution": "Some of these results are doubtful; see the notes after them.", "structure": {"cell": {"a": 5.044, "b": 5.278, "c": 13.371, "beta": 112.07}, "sites": [["Sn", "2a", 0, 0, 0], ["Sn", "4e", 0.3165, 0.0501, 0.3326], ["F", "4e", 0.086, 0.1115, 0.753], ["F", "4e", 0.1114, 0.1813, 0.4458], ["F", "4e", 0.2696, 0.6917, 0.4551], ["F", "4e", 0.3052, 0.0408, 0.1441]], "relaxed_in": "r²SCAN+rVV10", "starting_structure": "a calculated one from the Materials Project"}, "values": {"host_band_gap_eV": 4.5, "stable_charges": [1, 0, -1], "transition_levels": [{"charges": "+1/0", "above_valence_band_eV": null, "below_conduction_band_eV": null}, {"charges": "0/-1", "above_valence_band_eV": 1.95, "below_conduction_band_eV": 2.55, "kind": "hole localised at the defect"}], "formation_energy_with_fermi_level_at_valence_band_top_eV": {"+1": 0.27, "0": 1.21, "-1": 3.16}, "formation_energy_with_fermi_level_in_mid_gap_eV": 0.91, "growth_for_these_energies": {"favours_the_defect": "most", "chemical_potentials_from_elements_at_0_K_eV": {"O": -2.1, "F": -2.98}, "in_equilibrium_with": ["solid SnO₂ from the Materials Project", "solid Sn₂OF₅ from the Materials Project"]}, "unpaired_electrons": {"+1": 0, "0": 1, "-1": 0}, "capture_of_a_carrier": {"charge_before": 0, "captures": "electron", "zero_phonon_line_eV": 2.55, "relaxation_energy_eV": 1.34, "mean_phonon_energy_meV": 48, "huang_rhys_factor": 28.2, "classical_barrier_to_nonradiative_capture_eV": 0.27, "emission_peak_if_radiative_eV": 1.21, "emission_width_at_300_K_eV": 0.7}}, "ground_state": {"method": "r²SCAN+rVV10", "program": "our DFT code", "energy_above_hull_meV_per_atom": 0, "magnetic_order": "none"}, "notes_on_the_results": {"notes": ["Aligned by the mean electrostatic potential, HSE06's valence-band top lies 0.39 eV below r²SCAN+rVV10's, and its conduction-band bottom 0.37 eV above r²SCAN+rVV10's, whose gap is 3.75 eV with the supercell's settings. These values leave out spin–orbit coupling, which hardly changes the ground state's gap. Unless it is said below, a deep level stays put while those edges move, so its depth changes by that edge's shift.", "The formation energies and levels are from single points in our DFT code with r²SCAN+rVV10, at the same k-point, on the structures that VASP relaxed: the perfect cell's and the defect's at charges of +1, 0 and −1, and also as the trapped hole distorts it. The elements' energies are our DFT code's too, as the chemical potentials are. The structures, the spins, the orbitals that decide which states count and the relaxation that follows a capture are VASP's. So are r²SCAN's own gap and band edges above, and the energy by which the perfect crystal traps a carrier, which therefore compares only roughly with the energies here.", "The level (+1/0) isn't settled, since if the localised hole comes out too deep, it comes out too near the valence band. The crossing (+1/−1) doesn't depend on that, and lies 1.45 eV above the valence-band top. At the level (0/−1) the hole is localised on a single Sn (one with 3 F and 1 O neighbours). Its energy is taken from the orbital that it empties, in the distorted cell with that orbital filled, since r²SCAN would spread it out, and moves with the valence-band top from r²SCAN to HSE06.", "At a charge of −1, it has 2 Sn at 1.97 to 2.14 Å, where F had 1 Sn at 1.98 Å, and lies 0.4 Å off the site. At a charge of +1, it has 2 Sn at 1.94 to 2.02 Å, where F had 1 Sn at 1.98 Å, and lies 1.4 Å off the site, and one F atom has moved 1.1 Å towards the defect's site. At a charge of 0 the defect has the localised hole. 48% of its orbital is on one Sn, with 19% on one O and 8% on one F nearby. The Sn's 3 bonds to F, of 2.16 to 2.30 Å, shorten by 0.11 Å, and its bond to O, of 2.54 Å, shortens by 0.40 Å. The Sn moves 0.24 Å relative to those neighbours.", "At a charge of 0 the defect can capture an electron from the conduction-band bottom, which frees 2.55 eV. The atoms then move, by 5.1 amu^½ Å in mass-weighted distance, and give 1.34 eV to phonons, so the emission peaks at 1.21 eV. Of that relaxation, 0.43 eV is the correction for the cell's size, mostly for the ions' polarisation beyond it. The motion and its forces are only those within the cell. By the forces that set off that motion, the phonons' mean energy is 48 meV, and so the Huang–Rhys factor is 28. That makes the band 0.60 eV wide at half its height in the cold, and 0.70 eV at 300 K. The two states' parabolas cross 0.27 eV up, which is the classical barrier to capture without light. Any error in HSE06's gap passes into these energies. Stiff modes rule the phonons' mean energy, so the Huang–Rhys factor is a lower bound. The electron is taken from its band's edge, though by this method it first traps itself in this crystal, by 1.23 eV, which would lower the zero-phonon line by as much. In our tests in GaN, this method's emission peaks were 0.15 to 0.9 eV too low.", "By this method a hole also traps itself in the perfect crystal, by 1.03 eV, so no more than the rest of its depth binds it to the defect.", "These numbers aren't settled, and are only for information. Counted from the valence-band top, the runs put the level (+1/0) at 0.95 eV.", "F₂ and O₂ are taken as no richer than at 1000 K and 1 bar, and all else is at 0 K. With the Fermi level less than 1.34 eV below the conduction-band bottom its energy is below zero, so it would form until it had pushed the Fermi level back.", "Only the nearest neighbours are listed, so longer bonds may be left out. HSE06 often makes so wide a gap too narrow, by a few tenths of an eV or, in the widest, by over 2 eV, so levels may lie further from one edge or both than is given, and one just inside the true gap may be missed. The edges' error also passes into the formation energies of charged states, and of those with a shallow or localised carrier."]}, "run_times": {"this_property": ["Our DFT code, r²SCAN single point (22 atoms, 32 k-points): 10 s on 4 vCPUs (AMD EPYC).", "Our DFT code, r²SCAN single point (22 atoms, 120 k-points): 9 s on 16 vCPUs (AMD EPYC).", "Our DFT code, r²SCAN single point with band energies, 2 runs (22 atoms, 32 k-points): 7 s (bands at 31 k-points) and 12 s (bands at 90 k-points) on 16 vCPUs (AMD EPYC).", "Our DFT code, r²SCAN single point with band energies (22 atoms, 60 k-points, bands at 4 k-points): 14 s on 4 vCPUs (AMD EPYC 9R45).", "Our DFT code, HSE06 single point with band energies (22 atoms, 18 k-points, bands at 4 k-points): 97 s on 16 vCPUs (Intel Xeon).", "Our DFT code, r²SCAN DFPT Γ-point phonons, permittivity and Born charges with their ground state (22 atoms, 32 k-points, further k-points of its own for the field's response): 2.0 min on 4 vCPUs (Intel Xeon 6975P-C).", "pydefect, finite-size charge corrections, 25 runs: 2 to 5 s each on 4 vCPUs (AMD EPYC), summing to 72 s.", "Our DFT code, r²SCAN+rVV10 single point, 5 runs (88 atoms, 1 k-point): from 71 s to 2.5 min (spin-polarised) on 4 vCPUs (Intel Xeon), summing to 8.1 min.", "Our DFT code, r²SCAN+rVV10 single point with band energies, 2 runs (22 atoms, 60 k-points): 28 s (bands at 14 k-points) and 59 s (bands at 4 k-points) on 4 vCPUs (Intel Xeon).", "Its runs, timed or not, include those on the perfect crystal, and any on an element, but not those behind its hull of competing phases."]}}